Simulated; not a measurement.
{"formula": "SrLaFeSnO6", "space_group": "Pc", "property": "infrared spectrum", "method": {"name": "r²SCAN+U (U = 2.5 eV on Fe), from the harmonic vibrations at Γ and the Born charges, with those charges from Berry phases, and with the electronic permittivity in HSE06", "program": "dft", "known_error": "In our tests of r²SCAN on 200 measured infrared and Raman lines of 41 crystals, half of the frequencies were within 1.6% and nine in ten within 7%, soft ones worst, but no intensity was compared with a measurement; none of those tests was on a magnet."}, "notes": ["In our tests HSE06's electronic permittivity was 5% below the measured one in MnO, and 7 to 25% below PBEsol+U's in four oxides.", "By symmetry, the optical modes are 28A′ + 29A″, seen in both Raman and infrared spectra.", "Only a few kinds of bond are examined in naming a mode's motion, so it may also stretch others.", "The lines are at their harmonic, transverse frequencies. Stability away from Γ wasn't calculated. Intensities are areas, averaged over directions and for a mole of the formula as it's written. A relative one has the largest as 100. Brackets give the direction of the field that is absorbed. Only the main shares of the kinetic energy are given.", "The values leave out spin–orbit coupling.", "The remaining notes are on the crystal's structure and ground state.", "In our tests on oxides, the gap in r²SCAN with a U missed measured ones by 0.5 eV on average, and was about as often too wide as too narrow.", "r²SCAN+U can choose the wrong magnetic order, or give one to a crystal that really has none."], "caution": "Some of these results are doubtful; see the notes after them.", "structure": {"cell": {"a": 5.644, "b": 5.68, "c": 9.771, "beta": 125.16}, "sites": [["Sr", "2a", 0, 0.2231, 0], ["La", "2a", 0.4846, 0.2874, 0.4993], ["Fe", "2a", 0.2445, 0.2481, 0.7504], ["Sn", "2a", 0.7441, 0.2466, 0.2498], ["O", "2a", 0.0064, 0.4708, 0.7877], ["O", "2a", 0.0783, 0.0371, 0.292], ["O", "2a", 0.4264, 0.4731, 0.2117], ["O", "2a", 0.4906, 0.0421, 0.7078], ["O", "2a", 0.5586, 0.2707, 0.9974], ["O", "2a", 0.9128, 0.236, 0.5016]], "relaxed_in": "r²SCAN+U (U = 2.5 eV on Fe)", "starting_structure": "a calculated one from the Materials Project"}, "values": {"infrared_active_lines": 57, "strongest_line_cm-1": 252, "its_intensity_km_per_mol": 923, "total_intensity_km_per_mol": 9328, "highest_polar_longitudinal_frequency_cm-1": 705, "lines": [{"frequency_cm-1": 89, "symmetry": "A′ (⊥ b)", "relative_intensity": 0, "raman_active": true, "kinetic_energy": "La 72%, O 15%"}, {"frequency_cm-1": 90, "symmetry": "A″ (∥ b)", "relative_intensity": 0, "raman_active": true, "kinetic_energy": "La 44%, Sr 35%"}, {"frequency_cm-1": 105, "symmetry": "A″ (∥ b)", "relative_intensity": 0, "raman_active": true, "kinetic_energy": "La 84%"}, {"frequency_cm-1": 108, "symmetry": "A′ (⊥ b)", "relative_intensity": 2, "raman_active": true, "kinetic_energy": "Sr 74%"}, {"frequency_cm-1": 121, "symmetry": "A″ (∥ b)", "relative_intensity": 3, "raman_active": true, "kinetic_energy": "Sr 84%"}, {"frequency_cm-1": 128, "symmetry": "A′ (⊥ b)", "relative_intensity": 5, "raman_active": true, "kinetic_energy": "La 42%, O 37%, Sr 19%"}, {"frequency_cm-1": 135, "symmetry": "A′ (⊥ b)", "relative_intensity": 16, "raman_active": true, "kinetic_energy": "La 64%, Sr 18%"}, {"frequency_cm-1": 142, "symmetry": "A″ (∥ b)", "relative_intensity": 8, "raman_active": true, "kinetic_energy": "La 52%, Sr 29%"}, {"frequency_cm-1": 145, "symmetry": "A′ (⊥ b)", "relative_intensity": 3, "raman_active": true, "kinetic_energy": "Sn 38%, Fe 27%, O 22%"}, {"frequency_cm-1": 146, "symmetry": "A″ (∥ b)", "relative_intensity": 11, "raman_active": true, "kinetic_energy": "Sn 31%, O 23%, Fe 19%"}, {"frequency_cm-1": 148, "symmetry": "A″ (∥ b)", "relative_intensity": 0, "raman_active": true, "kinetic_energy": "O 69%, La 20%"}, {"frequency_cm-1": 153, "symmetry": "A′ (⊥ b)", "relative_intensity": 27, "raman_active": true, "kinetic_energy": "Sr 57%, Sn 19%"}, {"frequency_cm-1": 155, "symmetry": "A″ (∥ b)", "relative_intensity": 19, "raman_active": true, "kinetic_energy": "O 37%, Sr 35%"}, {"frequency_cm-1": 163, "symmetry": "A′ (⊥ b)", "relative_intensity": 28, "raman_active": true, "kinetic_energy": "O 24%, Sr 24%, La 22%"}, {"frequency_cm-1": 166, "symmetry": "A″ (∥ b)", "relative_intensity": 3, "raman_active": true, "kinetic_energy": "O 71%, Sr 20%"}, {"frequency_cm-1": 167, "symmetry": "A″ (∥ b)", "relative_intensity": 0, "raman_active": true, "kinetic_energy": "Sr 39%, La 29%, O 28%"}, {"frequency_cm-1": 173, "symmetry": "A″ (∥ b)", "relative_intensity": 0, "raman_active": true, "kinetic_energy": "Sn 64%, Fe 27%"}, {"frequency_cm-1": 183, "symmetry": "A′ (⊥ b)", "relative_intensity": 0, "raman_active": true, "kinetic_energy": "O 44%, Sr 41%, La 15%"}, {"frequency_cm-1": 222, "symmetry": "A″ (∥ b)", "relative_intensity": 10, "raman_active": true, "kinetic_energy": "Fe 43%, O 41%, Sn 15%"}, {"frequency_cm-1": 232, "symmetry": "A′ (⊥ b)", "relative_intensity": 17, "raman_active": true, "kinetic_energy": "O 51%, Fe 30%"}, {"frequency_cm-1": 240, "symmetry": "A″ (∥ b)", "relative_intensity": 19, "raman_active": true, "kinetic_energy": "O 82%"}, {"frequency_cm-1": 247, "symmetry": "A″ (∥ b)", "relative_intensity": 43, "raman_active": true, "kinetic_energy": "O 77%, Fe 15%"}, {"frequency_cm-1": 249, "symmetry": "A′ (⊥ b)", "relative_intensity": 74, "raman_active": true, "kinetic_energy": "O 73%, Fe 16%"}, {"frequency_cm-1": 252, "symmetry": "A′ (⊥ b)", "relative_intensity": 100, "raman_active": true, "kinetic_energy": "O 52%, Fe 28%, Sn 19%"}, {"frequency_cm-1": 261, "symmetry": "A′ (⊥ b)", "relative_intensity": 28, "raman_active": true, "kinetic_energy": "O 89%"}, {"frequency_cm-1": 277, "symmetry": "A′ (⊥ b)", "relative_intensity": 14, "raman_active": true, "kinetic_energy": "O 42%, Fe 39%, Sn 16%"}, {"frequency_cm-1": 279, "symmetry": "A″ (∥ b)", "relative_intensity": 90, "raman_active": true, "kinetic_energy": "O 58%, Fe 29%"}, {"frequency_cm-1": 281, "symmetry": "A′ (⊥ b)", "relative_intensity": 0, "raman_active": true, "kinetic_energy": "O 58%, Fe 25%, Sn 15%"}, {"frequency_cm-1": 282, "symmetry": "A″ (∥ b)", "relative_intensity": 19, "raman_active": true, "kinetic_energy": "Fe 49%, O 26%"}, {"frequency_cm-1": 289, "symmetry": "A″ (∥ b)", "relative_intensity": 17, "raman_active": true, "kinetic_energy": "Sn 41%, Fe 32%, O 24%"}, {"frequency_cm-1": 292, "symmetry": "A′ (⊥ b)", "relative_intensity": 3, "raman_active": true, "kinetic_energy": "O 68%, Fe 21%"}, {"frequency_cm-1": 296, "symmetry": "A′ (⊥ b)", "relative_intensity": 5, "raman_active": true, "kinetic_energy": "O 82%"}, {"frequency_cm-1": 310, "symmetry": "A″ (∥ b)", "relative_intensity": 0, "raman_active": true, "kinetic_energy": "O 93%"}, {"frequency_cm-1": 316, "symmetry": "A″ (∥ b)", "relative_intensity": 0, "raman_active": true, "kinetic_energy": "O 81%"}, {"frequency_cm-1": 317, "symmetry": "A′ (⊥ b)", "relative_intensity": 86, "raman_active": true, "kinetic_energy": "O 68%, Sn 20%"}, {"frequency_cm-1": 327, "symmetry": "A′ (⊥ b)", "relative_intensity": 96, "raman_active": true, "kinetic_energy": "O 73%, Sn 16%"}, {"frequency_cm-1": 334, "symmetry": "A″ (∥ b)", "relative_intensity": 1, "raman_active": true, "kinetic_energy": "O 96%"}, {"frequency_cm-1": 336, "symmetry": "A′ (⊥ b)", "relative_intensity": 32, "raman_active": true, "kinetic_energy": "O 62%, Fe 19%, Sn 16%"}, {"frequency_cm-1": 385, "symmetry": "A″ (∥ b)", "relative_intensity": 3, "raman_active": true, "kinetic_energy": "O 76%"}, {"frequency_cm-1": 392, "symmetry": "A′ (⊥ b)", "relative_intensity": 0, "raman_active": true, "kinetic_energy": "O 86%"}, {"frequency_cm-1": 392, "symmetry": "A″ (∥ b)", "relative_intensity": 2, "raman_active": true, "kinetic_energy": "O 99%"}, {"frequency_cm-1": 401, "symmetry": "A′ (⊥ b)", "relative_intensity": 1, "raman_active": true, "kinetic_energy": "O 100%"}, {"frequency_cm-1": 408, "symmetry": "A′ (⊥ b)", "relative_intensity": 0, "raman_active": true, "kinetic_energy": "O 100%"}, {"frequency_cm-1": 442, "symmetry": "A″ (∥ b)", "relative_intensity": 0, "raman_active": true, "kinetic_energy": "O 96%"}, {"frequency_cm-1": 467, "symmetry": "A′ (⊥ b)", "relative_intensity": 0, "raman_active": true, "kinetic_energy": "O 100%", "motion": "stretches Sn–O and Fe–O"}, {"frequency_cm-1": 468, "symmetry": "A″ (∥ b)", "relative_intensity": 0, "raman_active": true, "kinetic_energy": "O 95%", "motion": "stretches Sn–O and Fe–O"}, {"frequency_cm-1": 472, "symmetry": "A′ (⊥ b)", "relative_intensity": 0, "raman_active": true, "kinetic_energy": "O 100%", "motion": "stretches Sn–O and Fe–O"}, {"frequency_cm-1": 490, "symmetry": "A″ (∥ b)", "relative_intensity": 2, "raman_active": true, "kinetic_energy": "O 90%"}, {"frequency_cm-1": 551, "symmetry": "A″ (∥ b)", "relative_intensity": 2, "raman_active": true, "kinetic_energy": "O 94%", "motion": "stretches Sn–O and Fe–O"}, {"frequency_cm-1": 555, "symmetry": "A′ (⊥ b)", "relative_intensity": 0, "raman_active": true, "kinetic_energy": "O 95%", "motion": "stretches Sn–O and Fe–O"}, {"frequency_cm-1": 561, "symmetry": "A″ (∥ b)", "relative_intensity": 77, "raman_active": true, "kinetic_energy": "O 95%", "motion": "stretches Sn–O and Fe–O"}, {"frequency_cm-1": 570, "symmetry": "A′ (⊥ b)", "relative_intensity": 73, "raman_active": true, "kinetic_energy": "O 96%", "motion": "stretches Sn–O and Fe–O"}, {"frequency_cm-1": 571, "symmetry": "A″ (∥ b)", "relative_intensity": 0, "raman_active": true, "kinetic_energy": "O 95%", "motion": "stretches Sn–O and Fe–O"}, {"frequency_cm-1": 584, "symmetry": "A′ (⊥ b)", "relative_intensity": 61, "raman_active": true, "kinetic_energy": "O 96%", "motion": "stretches Sn–O and Fe–O"}, {"frequency_cm-1": 643, "symmetry": "A″ (∥ b)", "relative_intensity": 0, "raman_active": true, "kinetic_energy": "O 98%", "motion": "stretches Sn–O and Fe–O"}, {"frequency_cm-1": 681, "symmetry": "A″ (∥ b)", "relative_intensity": 0, "raman_active": true, "kinetic_energy": "O 100%", "motion": "stretches Sn–O and Fe–O"}, {"frequency_cm-1": 702, "symmetry": "A′ (⊥ b)", "relative_intensity": 0, "raman_active": true, "kinetic_energy": "O 100%", "motion": "stretches Sn–O and Fe–O"}]}, "ground_state": {"method": "r²SCAN+U", "program": "dft", "energy_above_hull_meV_per_atom": 24, "magnetic_order": "antiferromagnetic"}, "notes_on_the_results": {"notes": ["The second strongest line, at 327 cm⁻¹, is 96% as strong as the strongest, so a small error could make them change places.", "The Born charges, as means over directions and each element's atoms, are 2.50 for Sr, 4.23 for La, 3.97 for Fe, 4.48 for Sn and −2.53 for O. A line's dipole needn't follow from the mean Born charges, since their principal values run from −3.34 to −1.75 for O."]}, "run_times": {"this_property": ["r²SCAN+U finite-difference Γ-point phonons with their ground state (40 atoms, 32 k-points, spin-polarised): 21 min on 16 vCPUs (Intel Xeon 6975P-C).", "r²SCAN+U single point with Berry-phase polarisation, 46 runs (40 atoms, 48 k-points, spin-polarised): 63 s to 15 min each on 4 vCPUs, summing to 3.7 h.", "r²SCAN+U single point with Berry-phase polarisation, 12 runs (40 atoms, 48 k-points, spin-polarised): 32 s to 1.9 min each on 16 vCPUs, summing to 13 min.", "r²SCAN+U single point with Berry-phase polarisation, 3 runs (40 atoms, 48 k-points, spin-polarised): 5 to 6 s each on one H100 GPU, summing to 16 s.", "HSE06 single point (40 atoms, 12 k-points, spin-polarised): 80 s on 16 vCPUs (AMD EPYC).", "HSE06 DFPT permittivity and Born charges with their ground state (40 atoms, 12 k-points, further k-points of its own for the field's response, spin-polarised): 11 min on 32 vCPUs (AMD EPYC).", "Together these used 30 vCPU-hours and 16 s of an H100."]}}